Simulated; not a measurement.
{"title": "Dissociative adsorption, on bare Cu₂O(111): ZnEt₂ dissociates at its bond to Et", "sort": "dissociative adsorption", "process": "Steps of this sort occur in chemical vapour and atomic layer deposition. These molecules and this surface are one of many combinations that were calculated for comparison, and need not be a working process.", "equation": "ZnEt₂ → ZnEt* + Et*", "notation": "A star marks what is bound to the surface. Et is ethyl.", "surface": "bare Cu₂O(111)", "molecules": ["ZnEt₂, diethylzinc (DEZ)"], "series": [{"series": "on several surfaces: ZnEt₂ dissociates at its bond to Et", "what_changes": "the surface", "here": "bare Cu₂O(111)"}], "method": {"slab": "The slab was cut from the bulk crystal, with 4 trilayers, of which the lowest 2 are held. Its back is bare and relaxed. The cell has r²SCAN+rVV10's own lattice constants. This is the stoichiometric face, whose singly bonded Cu have sunk sideways, 1.6 Å from their sites, and move easily. A face without them may be more stable, and wasn't tried. For this record DFT relaxed all but the 48 held atoms of the slab's 96 (Cu₆₄O₃₂), in a periodic cell of 11.96 by 11.96 Å at 120° (1.24 nm²) that is 27.5 Å high. Any DFT that went into making the slab beforehand, as for its lattice constants, was done in our DFT code, another plane-wave PAW code.", "dft": "Plane-wave PAW DFT in VASP 6.6.1, with a cutoff of 500 eV, the Γ point alone, Gaussian smearing of 0.01 eV and a dipole correction. Each gas is one molecule in a box, at the same cutoff. The PAW datasets are VASP's C_GW_new, Cu_GW, H_GW, O_GW_new and Zn_GW, whose projectors are applied in real space on slabs. Structures were converged on r²SCAN+rVV10's own forces, to 0.03 eV/Å unless a doubt says otherwise, by our optimiser, in which a learned potential only chooses the next point. Each energy is then a single point from a fresh start, with its total moment held at a whole number. Where a closed shell on a slab had orbitals that polarise easily, or a narrow gap, a start with opposed moments was tried too, and a triplet if that won, if the gap was narrow or, in r²SCAN+rVV10, if one atom had filled and empty levels close together. A molecule with a small gap was tried at other total moments. Other methods began from r²SCAN+rVV10's moments, and on a slab kept an open shell's total. The lowest state is given, and that search can miss a lower one. The values in HSE06-D3(BJ), rev-vdW-DF2 and RPBE are such single points on r²SCAN+rVV10's structures, and not those methods' own minima or saddles. RPBE has no dispersion term, so can put a state that dispersion binds, as it does a large adsorbed molecule, far too high. Short launches in RPBE start each run, seed its spins, and print the charges of r²SCAN+rVV10's orbitals, which they then hold still. Their energies and forces, of which VASP can warn, aren't used.", "search": "Paths were searched with the potential PET-MAD (PET-MAD-S 1.6, learned from r²SCAN without spin), with D3(BJ) added. From 16 choices of reacting atoms it relaxed 224 poses with the bonds half made, tried to climb from 39 of them to saddles, and drove the bonds from 20 other starts, and found 37 paths, repeats included. The choices were of these sorts: with the molecule's Zn brought to an O atom bonded to three Cu, and its C to a Cu atom bonded to three Cu and one O; with the molecule's Zn brought to an O atom bonded to four Cu, and its C to a Cu atom bonded to three Cu and one O. A second learned potential made 181 further searches for saddles and relaxed 200 poses of the adsorbed gas. 7 of the lowest paths were then tried in DFT. The record gives one that runs downhill from the gas if there is one, and otherwise the lowest, preferring those without side reactions. Each saddle has a negative curvature in DFT, and was followed down on both sides. A lower path, or another reaction altogether, may exist. Any barrier between the gas and the path's start wasn't searched for in DFT.", "zero_point_terms": "They are harmonic, from the vibrations of 19 atoms at and around the reacting bonds, with all the others held. Each is for r²SCAN+rVV10's own states, and needn't suit a method whose value is between others. None is given for a value whose free molecule isn't wholly among those atoms. DFT's are from central differences of 0.03 Å, which soften the turning of an X–H, so that a free H₂'s or HF's reads up to about 200i cm⁻¹. "}, "known_errors": ["This sort of step missed our check against measurements. Against 2 measured activation energies of water's and methanol's sticking on Si(001), with zero-point terms added, r²SCAN+rVV10 was off by 0.45 eV on average (123% of their mean size), and too low in each. On the same structures the error was 0.27 eV (74%) in HSE06-D3(BJ), 0.33 eV (92%) in rev-vdW-DF2, 0.15 eV (40%) in RPBE. An apparent activation energy of sticking is only a rough measure of the saddle's energy from the gas. No precursor was checked. These checks, and any counts of repeated searches, are from calculations in our DFT code, another code. On our DFT code's structures for 81 cases, VASP's barriers and energies differed from that code's by a mean 0.016 eV in r²SCAN+rVV10 (1.4% of their mean size), by 0.009 eV or less in HSE06-D3(BJ) and RPBE (under 1%), and by 0.031 eV in rev-vdW-DF2 (3%). In the 38 quickest of 64 cases that were repeated whole, r²SCAN+rVV10's values differed by a median 0.013 eV (1%). But three of those searches ended with another path or site, and had values up to fourfold, or 1.5 eV, apart.", "In 97 random steps of this kind, searched with one potential, a second search with twice the tries found a path more than 0.1 eV lower, or one with no barrier, in 16, where barriers averaged 0.9 eV. Three slower ones hadn't ended, and neither search can find a mechanism that wasn't among its routes.", "In our DFT code, a finer k-mesh moved barriers and reaction energies by under 0.01 eV on average (under 1%), and by 0.17 eV at most.", "Energies are electronic ones, extrapolated to no smearing, with no zero-point, thermal or entropy terms and no spin–orbit coupling. They hold for this slab and coverage, and the slab's size wasn't varied for this case."], "reacting_bonds": {"site_and_mechanism": "with the molecule's Zn brought to an O atom bonded to three Cu, and its C to a Cu atom bonded to three Cu and one O", "bonds_to_form": ["Zn97–O94", "C106–Cu79"], "bonds_to_break": ["Zn97–C106"]}, "outcome": "One saddle was found on the path.", "values": [{"quantity": "barrier", "definition": "The energy of the saddle less that of the adsorbed complex. The path itself starts 0.33 eV above the latter, and no barrier between those two was calculated.", "eV": {"r²SCAN+rVV10": 0.49, "HSE06-D3(BJ)": 0.36, "rev-vdW-DF2": 0.46, "RPBE": 0.47}, "agreement": "The slab's 3 methods with dispersion span 0.13 eV, or 27% of r²SCAN+rVV10's value.", "zero_point_term_to_add_eV": {"r²SCAN+rVV10": -0.04}}, {"quantity": "saddle's energy from the gas", "definition": "The energy of the saddle less that of the reactants apart. It's negative where the saddle lies below the gas's level.", "eV": {"r²SCAN+rVV10": -1.42, "HSE06-D3(BJ)": -1.67, "rev-vdW-DF2": -1.03, "RPBE": 0.32}, "agreement": "The slab's 3 methods with dispersion agree on the sign, and span 0.64 eV, or 45% of r²SCAN+rVV10's value. RPBE, without dispersion, has the opposite sign to r²SCAN+rVV10."}, {"quantity": "reverse barrier", "definition": "The energy of the saddle less that of the path's end.", "eV": {"r²SCAN+rVV10": 0.15, "HSE06-D3(BJ)": 0.13, "rev-vdW-DF2": 0.13, "RPBE": 0.14}, "agreement": "The slab's 3 methods with dispersion span 0.02 eV, or 13% of r²SCAN+rVV10's value.", "zero_point_term_to_add_eV": {"r²SCAN+rVV10": -0.05}}, {"quantity": "adsorption energy", "definition": "The energy of the adsorbed complex less that of the reactants apart. It's negative where the gas binds. The value includes a change of the surface's own, in which Cu77–Cu85 parted. Only places near the reacting sites were searched.", "eV": {"r²SCAN+rVV10": -1.91, "HSE06-D3(BJ)": -2.03, "rev-vdW-DF2": -1.49, "RPBE": -0.15}, "agreement": "The slab's 3 methods with dispersion agree on the sign, and span 0.54 eV, or 28% of r²SCAN+rVV10's value. RPBE, without dispersion, has the same sign as r²SCAN+rVV10."}, {"quantity": "reaction energy", "definition": "The energy of the path's end less that of the reactants apart. It's negative where the step releases energy. The product is the minimum in which this path ends, and may not be the lowest.", "eV": {"r²SCAN+rVV10": -1.56, "HSE06-D3(BJ)": -1.8, "rev-vdW-DF2": -1.16, "RPBE": 0.18}, "agreement": "The slab's 3 methods with dispersion agree on the sign, and span 0.64 eV, or 41% of r²SCAN+rVV10's value. RPBE, without dispersion, has the opposite sign to r²SCAN+rVV10."}, {"quantity": "reaction energy to the lowest product found", "definition": "The same equation's energy, to the lowest product of a separate search over sites and conformers, which a learned potential proposed and DFT relaxed. No path to that product was calculated. This case's series take this value. Its route or site, before it relaxed: with the molecule's Zn brought to an O atom bonded to three Cu, and its C to a Cu atom bonded to three Cu and one O. In it Cu79 is bonded to O71, C106, Cu82, Cu89 and Cu62; O94 is bonded to Cu86, Zn97, Cu82 and Cu89; Zn97 is bonded to O94, C99, Cu77, Cu89 and Cu86; C106 is bonded to H111, H110, C105 and Cu79. The surface has also rebuilt (Cu53–Cu89, Cu77–Cu86, Cu78–Cu85, Cu80–Cu88 and Cu87–Cu92 formed, and Cu77–Cu85, Cu78–Cu86 and Cu80–Cu87 parted), which the value includes. It's the lower of the two in r²SCAN+rVV10, but in HSE06-D3(BJ) the product of the plain reaction energy lies lower.", "eV": {"r²SCAN+rVV10": -1.84, "HSE06-D3(BJ)": -1.73, "rev-vdW-DF2": -1.46, "RPBE": -0.14}, "agreement": "The slab's 3 methods with dispersion agree on the sign, and span 0.38 eV, or 21% of r²SCAN+rVV10's value. RPBE, without dispersion, has the same sign as r²SCAN+rVV10."}], "rate_constants": {"about": "log₁₀ of rates in s⁻¹ over one saddle at one site, by harmonic transition-state theory. Each takes its method's energies, and r²SCAN+rVV10's quantum vibrations of the atoms that the zero-point terms cover, with those under 50 cm⁻¹ raised to that. The spread is that of the methods with dispersion. It isn't the whole error, since tunnelling, other paths, anharmonic motion and the other atoms' entropy are left out. None is given where a barrier is too low for the theory, or from a molecule that the method binds by under 3kT. They haven't been checked against measurements, and aren't rates of growth or etching.", "tables": [{"of": "From the adsorbed complex over the saddle. The molecule can desorb instead, so this doesn't rank gases by how readily they react.", "rates": [{"celsius": 100, "log10_per_second": {"r²SCAN+rVV10": 7.0, "HSE06-D3(BJ)": 8.8, "rev-vdW-DF2": 7.5, "RPBE": 7.3}, "spread_in_decades": 1.8}, {"celsius": 200, "log10_per_second": {"r²SCAN+rVV10": 8.4, "HSE06-D3(BJ)": 9.9, "rev-vdW-DF2": 8.8, "RPBE": 8.7}, "spread_in_decades": 1.5}, {"celsius": 300, "log10_per_second": {"r²SCAN+rVV10": 9.3, "HSE06-D3(BJ)": 10.5, "rev-vdW-DF2": 9.7, "RPBE": 9.6}, "spread_in_decades": 1.2}, {"celsius": 400, "log10_per_second": {"r²SCAN+rVV10": 10.0, "HSE06-D3(BJ)": 11.0, "rev-vdW-DF2": 10.3, "RPBE": 10.2}, "spread_in_decades": 1.0}]}, {"of": "Backwards from the path's end over the saddle.", "rates": [{"celsius": 100, "log10_per_second": {"r²SCAN+rVV10": 11.5, "HSE06-D3(BJ)": 11.7, "rev-vdW-DF2": 11.7, "RPBE": 11.6}, "spread_in_decades": 0.2}, {"celsius": 200, "log10_per_second": {"r²SCAN+rVV10": 11.9, "HSE06-D3(BJ)": 12.1, "rev-vdW-DF2": 12.0, "RPBE": 11.9}, "spread_in_decades": 0.2}, {"celsius": 300, "log10_per_second": {"r²SCAN+rVV10": 12.1, "HSE06-D3(BJ)": null, "rev-vdW-DF2": null, "RPBE": 12.2}}]}]}, "notes": ["This or another case's search met a form of the surface 0.12 eV below the one that it began from, and energies count from the lower. A state that doesn't share that form may be too high by about as much.", "HSE06-D3(BJ)'s exact exchange is on VASP's coarser grid (PRECFOCK = Fast). "], "states": {"about": "All of these are r²SCAN+rVV10's, unless a key names another method. An atom's number is its place in the cell, and a bonded neighbour is any atom within about 1.3 times the sum of the covalent radii, which at a saddle can be a mere contact. Energies count from the surface before the step, with any arriving gas far away. An imaginary wavenumber is from DFT's curvature along a direction that the optimiser's model gave, so its size is roughly a lower limit. A slab's gap and edges are those of the whole thin slab at its k-points, surface states and underside included, so they aren't the material's own. Where a molecule has no bound empty level, its LUMO is a state of its box. The dipole is the whole cell's, and is positive where its positive end is on top. Bader's charges are from VASP's smooth valence density, in basins that critic2 found, and in tests lay up to 0.23 e from those of our DFT code (about 6% of Si's, and 10% of H's). ", "in_order": [{"state": "the surface before the step", "is": "a minimum", "bonded_neighbours_Å": {"Cu79": "O71 1.90, Cu82 2.40, Cu88 2.44, Cu62 2.48, Cu89 2.53", "O94": "Cu82 1.80, Cu86 1.80, Cu89 1.81"}, "bader_charges_e": {"Cu79": 0.33, "O94": -1.03}, "gap_eV": {"r²SCAN+rVV10": 0.85, "HSE06-D3(BJ)": 2.02}, "band_edges_from_the_vacuum_eV": {"r²SCAN+rVV10": {"highest_filled": -5.05, "lowest_empty": -4.19}, "HSE06-D3(BJ)": {"highest_filled": -5.67, "lowest_empty": -3.65}}, "dipole_e_Å": 0.13}, {"state": "the arriving gas", "is": "a molecule of ZnC₄H₁₀", "lengths_Å": {"Zn97–C106": 1.93}, "bonded_neighbours_Å": {"Zn97": "C99 1.93, C106 1.93", "C106": "H111 1.10, H110 1.10, C105 1.53, Zn97 1.93"}, "bader_charges_e": {"Zn97": 0.74, "C106": -0.28}, "homo_lumo_gap_eV": {"r²SCAN+rVV10": 5.14, "HSE06-D3(BJ)": 5.56}}, {"state": "the adsorbed complex", "is": "a minimum off the path, the lowest that was found with the gas whole, which may lie at another site", "energy_eV": -1.91, "lengths_Å": {"Zn97–C106": 1.96, "C99–Cu77": 1.99, "Zn97–Cu84": 2.45}, "bonded_neighbours_Å": {"Cu77": "O69 1.89, C99 1.99, Cu84 2.76", "Cu84": "O76 1.87, O96 1.88, Cu68 2.55, Cu64 2.62, Cu56 2.73, Cu77 2.76, Cu88 2.81", "Zn97": "C106 1.96, C99 2.15, O96 2.17", "C99": "H103 1.10, H104 1.11, C98 1.53, Cu77 1.99, Zn97 2.15", "C106": "H110 1.10, H111 1.10, C105 1.53, Zn97 1.96"}, "bader_charges_e": {"Cu77": 0.42, "Cu84": 0.53, "Zn97": 0.84, "C99": -0.36, "C106": -0.29, "sum over the atoms from the gas": 0.16}, "gap_eV": {"r²SCAN+rVV10": 0.91, "HSE06-D3(BJ)": 2.09}, "dipole_e_Å": 0.37, "other_bonds_since_the_reactants": "Cu77–C99 and O96–Zn97 formed, and Cu77–Cu85 parted"}, {"state": "the path's start", "is": "a minimum", "energy_eV": -1.58, "lengths_Å": {"Zn97–O94": 2.2, "C106–Cu79": 2.17, "Zn97–C106": 2.0}, "other_bonds_since_the_reactants": "Cu58–Cu77, Cu77–Cu86, Cu77–Cu89, Cu78–Cu85, Cu78–Cu90, Cu78–C98, Cu78–H102, Cu79–Cu87 and 2 more formed, and Cu63–Cu78, Cu77–Cu85, Cu77–Cu91, Cu78–Cu83, Cu78–Cu86, Cu78–Cu92, Cu79–Cu82, Cu79–Cu88 and 2 more parted"}, {"state": "the saddle", "is": "a saddle", "energy_eV": -1.42, "lengths_Å": {"Zn97–O94": 2.08, "C106–Cu79": 2.0, "Zn97–C106": 2.15}, "angles_deg": {"C106–Zn97–O94": 95, "Zn97–C106–Cu79": 122}, "imaginary_wavenumber_per_cm": 464, "bonded_neighbours_Å": {"Cu79": "O71 1.87, C106 2.00, Cu87 2.77", "O94": "Cu86 1.82, Cu89 1.85, Cu82 1.88, Zn97 2.08", "Zn97": "C99 1.96, C106 2.15, O94 2.08", "C106": "H110 1.10, H111 1.11, C105 1.52, Cu79 2.00, Zn97 2.15"}, "bader_charges_e": {"Cu79": 0.45, "O94": -1.12, "Zn97": 0.89, "C106": -0.46, "sum over the atoms from the gas": 0.24}, "gap_eV": {"r²SCAN+rVV10": 0.89, "HSE06-D3(BJ)": 2.04}, "dipole_e_Å": 0.59, "other_bonds_since_the_reactants": "Cu58–Cu77, Cu77–Cu86, Cu77–Cu89, Cu78–Cu85, Cu78–Cu90, Cu78–C98, Cu78–H102, Cu79–Cu87 and 1 more formed, and Cu63–Cu78, Cu77–Cu85, Cu77–Cu91, Cu78–Cu83, Cu78–Cu86, Cu78–Cu92, Cu79–Cu82, Cu79–Cu88 and 2 more parted"}, {"state": "the path's end", "is": "a minimum", "energy_eV": -1.56, "lengths_Å": {"Zn97–O94": 1.93, "C106–Cu79": 1.92, "Zn97–C106": 2.47}, "bonded_neighbours_Å": {"Cu79": "O71 1.87, C106 1.92, Cu82 2.74, Cu87 2.81, Cu62 2.82", "O94": "Cu86 1.83, Cu89 1.85, Cu82 1.90, Zn97 1.93", "Zn97": "O94 1.93, C99 1.95, Cu82 2.59", "C106": "H110 1.12, H111 1.12, C105 1.53, Cu79 1.92"}, "bader_charges_e": {"Cu79": 0.39, "O94": -1.14, "Zn97": 0.93, "C106": -0.22, "sum over the atoms from the gas": 0.3}, "gap_eV": {"r²SCAN+rVV10": 0.87, "HSE06-D3(BJ)": 1.96}, "dipole_e_Å": 0.62, "other_bonds_since_the_reactants": "Cu58–Cu77, Cu62–Cu82, Cu77–Cu86, Cu78–Cu85, Cu78–Cu90, Cu78–C98, Cu78–H102, Cu79–Cu87 and 1 more formed, and Cu63–Cu78, Cu77–Cu85, Cu78–Cu83, Cu78–Cu86, Cu78–Cu92, Cu79–Cu88 and Cu80–Cu90 parted"}]}, "structures": {"about": "Positions in Å of the reacting groups and the atoms that hold them, with the vacuum along +z. The slab is periodic in its plane, so two bonded atoms may be printed a cell apart. The minima and saddles are r²SCAN+rVV10's.", "the path's start": "Cu62 -1.75 9.74 11.47; O71 -0.28 10.65 12.16; Cu78 -2.80 5.31 14.01; Cu79 -0.40 10.39 14.00; Cu82 -1.80 7.81 13.67; Cu86 -4.82 7.59 13.98; Cu87 -1.87 12.76 14.02; Cu89 -3.51 10.06 13.82; O94 -3.31 8.40 14.57; Zn97 -2.01 8.17 16.33; C98 -3.06 5.38 16.24; C99 -2.69 6.54 17.17; H100 -3.44 4.49 16.75; H101 -3.88 5.69 15.55; H102 -2.14 5.02 15.70; H103 -1.95 6.18 17.90; H104 -3.57 6.81 17.76; C105 -0.09 10.46 17.16; C106 -0.83 9.75 16.03; H107 -0.77 10.69 17.99; H108 0.70 9.82 17.56; H109 0.37 11.40 16.84; H110 -1.54 10.44 15.51; H111 -0.08 9.26 15.35", "the saddle": "Cu62 -1.74 9.73 11.48; O71 -0.28 10.65 12.16; Cu78 -2.83 5.27 14.01; Cu79 -0.44 10.38 14.00; Cu82 -1.85 7.79 13.58; Cu86 -4.84 7.59 13.98; Cu87 -1.86 12.76 14.03; Cu89 -3.53 10.07 13.80; O94 -3.32 8.40 14.57; Zn97 -2.15 8.11 16.26; C98 -3.06 5.33 16.27; C99 -2.70 6.49 17.20; H100 -3.41 4.42 16.77; H101 -3.91 5.62 15.59; H102 -2.15 5.00 15.70; H103 -1.91 6.16 17.89; H104 -3.57 6.73 17.82; C105 0.05 10.30 16.97; C106 -0.84 9.76 15.86; H107 -0.23 9.97 17.97; H108 1.08 9.99 16.80; H109 0.04 11.40 16.97; H110 -1.84 10.19 15.70; H111 -0.50 8.86 15.31", "the path's end": "Cu62 -1.75 9.74 11.47; O71 -0.28 10.64 12.16; Cu78 -2.86 5.16 14.01; Cu79 -0.56 10.27 13.98; Cu82 -1.83 7.87 13.56; Cu86 -4.91 7.64 13.93; Cu87 -1.78 12.80 14.03; Cu89 -3.49 10.16 13.78; O94 -3.38 8.46 14.49; Zn97 -2.42 7.95 16.08; C98 -3.05 5.17 16.28; C99 -2.68 6.35 17.17; H100 -3.31 4.25 16.83; H101 -3.95 5.38 15.66; H102 -2.15 4.86 15.67; H103 -1.79 6.13 17.75; H104 -3.49 6.54 17.88; C105 0.07 10.53 16.83; C106 -0.82 9.81 15.82; H107 -0.12 10.22 17.87; H108 1.12 10.33 16.61; H109 -0.09 11.61 16.76; H110 -1.89 9.99 16.07; H111 -0.57 8.71 15.87"}, "run_times": ["search for the step's paths with the learned potential PET-MAD and D3(BJ) (111 atoms): 4,416 s on 16 vCPUs (Intel Xeon).", "first guesses at the step's saddles with the learned potential PET-MAD and D3(BJ) (111 atoms): 517 s on 16 vCPUs (AMD EPYC).", "searches for saddles and their ends with a learned potential, and not DFT, 3 runs (111 atoms): 27 to 314 s each on one shared H100.", "turning groups about their bonds, with no energies: 2 s on 4 vCPUs (Intel Xeon).", "relaxations with a learned potential, and not DFT, 2 runs (111 atoms): 43 to 60 s each on one shared H100.", "checks of the proposed structures with the learned potential PET-MAD and D3(BJ), 2 runs (111 atoms): 23 to 309 s each on 8 vCPUs (AMD EPYC, Intel Xeon).", "r²SCAN+rVV10 relaxation in VASP, with the learned potential PET-MAD choosing the steps, 12 runs (96 to 111 atoms): 651 to 3,593 s each on 32 vCPUs (AMD EPYC, Intel Xeon).", "r²SCAN+rVV10 single point in VASP, after a rough start in RPBE, 15 runs (96 to 111 atoms): 1,678 to 4,674 s each on 32 vCPUs (AMD EPYC, Intel Xeon).", "r²SCAN+rVV10 relaxation of a molecule in VASP, with the learned potential PET-MAD choosing the steps, 3 runs (15 atoms): 373 to 7,446 s each on 8 vCPUs (AMD EPYC).", "r²SCAN+rVV10 single point of a molecule in VASP, after a rough start in RPBE (15 atoms): 295 s on 8 vCPUs (AMD EPYC).", "r²SCAN+rVV10 search for saddles and their ends in VASP, with the learned potential PET-MAD choosing the steps (111 atoms): 66,298 s on 32 vCPUs (Intel Xeon).", "search for the lowest product with the learned potential PET-MAD and D3(BJ) (111 atoms): 711 s on 16 vCPUs (AMD EPYC).", "rev-vdW-DF2 single point in VASP, after a rough start in RPBE, 5 runs (96 to 111 atoms): 1,055 to 1,703 s each on 16 vCPUs (AMD EPYC, Intel Xeon).", "RPBE single point in VASP, after a rough start in RPBE, 5 runs (96 to 111 atoms): 914 to 1,270 s each on 16 vCPUs (AMD EPYC, Intel Xeon).", "HSE06-D3(BJ) single point in VASP, after a rough start in RPBE, 5 runs (96 to 111 atoms): 5,438 to 15,585 s each on 32 vCPUs (AMD EPYC).", "rev-vdW-DF2 single point of a molecule in VASP, after a rough start in RPBE (15 atoms): 184 s on 8 vCPUs (AMD EPYC).", "RPBE single point of a molecule in VASP, after a rough start in RPBE (15 atoms): 129 s on 8 vCPUs (AMD EPYC).", "HSE06-D3(BJ) single point of a molecule in VASP, after a rough start in RPBE (15 atoms): 168 s on 8 vCPUs (AMD EPYC).", "r²SCAN+rVV10 force constants by finite differences in VASP, 4 runs (96 to 111 atoms): 6,755 to 21,712 s each on 32 vCPUs (AMD EPYC, Intel Xeon).", "r²SCAN+rVV10 force constants by finite differences in VASP (15 atoms): 8,882 s on 8 vCPUs (AMD EPYC)."]}